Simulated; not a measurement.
{"material": "Ni(001) on NaTaO₃(010) (orthorhombic perovskite structure)", "family": "metal films on oxides and halides", "design": {"metal": "Ni(001)", "substrate": "NaTaO3(010)"}, "interface": "Ni(001) on NaTaO₃(010) (orthorhombic perovskite structure)", "metal_structure": "fcc", "model": "A clean film on a clean face, at 0 K. It is strained to a common cell with at least six of its atoms to a layer, and never to a smaller one or a multiple of that, even where the two lattices match, so it usually meets the face at many different sites. The work of adhesion is the work to part them, or twice the metal's surface energy if that is less. The contact angle follows from it by the Young–Dupré equation.", "method": "r²SCAN+rVV10 with PAW at 450 eV, in the DFT code. The learned potential PET-MAD searched for the face's reconstruction and the film's placing, and DFT relaxed the lowest that it found, with the ceramic's lower half held and the film's outer layers rigid. There is no dipole correction. The ceramic's surface energy is that of the lowest reconstruction that PET-MAD found in short searches of the face's smallest cell and of larger ones, by r²SCAN+rVV10, with its own PAW datasets and a smooth cutoff centred on 540 eV. It was relaxed on the slab's top, and the underside's share was taken off, so that the value is for a slab with it on both faces. A longer search might lower it. The metal's surface energy is for the film's own strain, by r²SCAN+rVV10, with its own PAW datasets and a smooth cutoff centred on 480 eV. The crystal was strained in the plane as the film is, and its planes' spacing was relaxed. A slab of eight such planes, with one cell in the plane and so no room to reconstruct, was relaxed, and counted from that crystal. With no strain that method gives 2.90 J/m², against 2.91 at 450 eV in the DFT code. Each material's crystal, the ceramic's surface energy and an insulator's band edges were calculated once beforehand, and aren't among this design's timed runs. The crystals and edges are from the DFT code.", "check_against_measurements": {"summary": "The work of adhesion was compared with published wetting, mostly read at second hand (Harding 1970, Ogino 1973, Li 1992, Gladkikh 2015, and others). Nearly all is of liquid drops, whose works were divided by 0.78, the median ratio of the liquids' measured tensions to the calculated surface energies. On 46 pairs, changes were 0.73 J/m² off, against 0.84 for predicting none, but changes of substrate alone were no better than predicting none, and Fe, Co and Ni on silica came out about 1 J/m² too low. So the least change is supported only for a change of metal. A single contact angle, fitted to all pairs, does better, at 0.60. Pairs that reacted in the laboratory were left out, though some are allowed here, such as Ti on MgO. The angle was not scored, and the height and the barrier are unchecked. Three pairs that were found later, on Y₂O₃ and BaTiO₃, were missed by 0.4 to 0.6 J/m², and leave those figures nearly as they are. Only 16 of the listed crystals were compared, so the rest are unchecked, as are films of Sb, Bi and compounds.", "properties": {"work of adhesion": {"bar": "missed, with an error in a change of 0.73 J/m² where at most 0.45 was allowed, and 73% of signs right where 80% were needed", "least_change_taken_as_resolved": "0.8 J/m²"}}, "failed": {"a work of adhesion's change between two substrates": "an error in a change of 0.68 J/m², against a bar of 0.45 and 0.60 for predicting no change"}}, "warnings": ["This face is polar, so half of its outermost plane was moved to the slab's other side. A real one may be compensated otherwise.", "The pair was screened for reactions by a potential with no spin, which can miss this metal's.", "There is no Hubbard U, and no spin unless the metal is a magnet, so electrons that pass to the oxide's cations are poorly described."], "caution": "Some of these results are doubtful; see the notes after them.", "work_of_adhesion_J_per_m2": null, "work_to_part_J_per_m2": null, "work_to_part_before_sides_relax_J_per_m2": null, "work_to_part_by_PET_MAD_J_per_m2": null, "given_back_as_sides_relax_J_per_m2": null, "contact_angle_degrees": null, "metal_surface_energy_J_per_m2": 2.82, "ceramic_surface_energy_mean_of_both_faces_J_per_m2": 1.21, "first_layer_above_highest_ceramic_atom_angstrom": 1.99, "first_layer_to_nearest_ceramic_atom": {"Ni–Ta": {"least_angstrom": 3.3, "mean_angstrom": 3.93, "film_atoms": 9, "film_atoms_near_the_least": 4, "near_means_within_angstrom": 0.35}, "Ni–O": {"least_angstrom": 2.05, "mean_angstrom": 2.62, "film_atoms": 9, "film_atoms_near_the_least": 4, "near_means_within_angstrom": 0.35}, "Ni–Na": {"least_angstrom": 2.45, "mean_angstrom": 2.95, "film_atoms": 9, "film_atoms_near_the_least": 3, "near_means_within_angstrom": 0.35}}, "in_the_top_angstrom_of_a_cell_of_the_bare_face": "1 Na and 2 O, for the reconstruction under the film", "area_angstrom2": 59.8, "film_principal_strains": [0.0585, 0.0452], "angle_as_laid_between_film_shortest_in_plane_bond_and_face_shortest_repeat_degrees": 45.4, "k_mesh": [3, 3, 1], "electron_barrier_with_HSE06_edges_eV": null, "ceramic_HSE06_gap_on_its_mesh_eV": 4.28, "barrier_range_over_the_middle_atoms_eV": null, "barrier_definition": "The bulk's HSE06 conduction edge, lined up on the electrostatic potential at the slab's middle atoms, less the slab's r²SCAN+rVV10 Fermi level. The range is the span of those atoms' line-ups. That span is between single sites of a thin, relaxed slab, and isn't the mean's error. In 173 test designs the innermost atoms alone moved the mean by at most about 0.25 eV.", "bulk_HSE06_and_r2SCAN_edges_seconds_on_16_CPUs": 293, "crystals": ["NaTaO₃ is indexed in Pnma, with a = 5.504 Å, b = 7.742 Å, c = 5.435 Å, as DFT relaxed it. It started from the Crystallography Open Database's entry 2310716, which PET-MAD relaxed first."], "structure_relaxed_by_PET_MAD": {"cell_angstrom": [[5.435, 5.504, 0.0], [-5.435, 5.504, 0.0], [0.0, 0.0, 33.257]], "elements": ["Ta", "Ta", "O", "O", "O", "O", "Na", "Na", "Na", "Na", "O", "O", "O", "O", "O", "O", "O", "O", "Ta", "Ta", "Ta", "Ta", "O", "O", "O", "O", "Na", "Na", "Na", "Na", "O", "O", "O", "O", "O", "O", "O", "O", "Ta", "Ta", "Ta", "Ta", "O", "O", "O", "O", "Na", "Na", "Na", "Na", "O", "O", "O", "O", "O", "O", "O", "O", "Ta", "Ta", "Ta", "Ta", "O", "O", "O", "O", "Na", "Na", "Na", "Na", "O", "O", "O", "O", "O", "O", "O", "O", "Ta", "Ta", "Ni", "Ni", "Ni", "Ni", "Ni", "Ni", "Ni", "Ni", "Ni", "Ni", "Ni", "Ni", "Ni", "Ni", "Ni", "Ni", "Ni", "Ni", "Ni", "Ni", "Ni", "Ni", "Ni", "Ni", "Ni", "Ni", "Ni", "Ni", "Ni", "Ni", "Ni", "Ni", "Ni", "Ni", "Ni", "Ni"], "positions_angstrom": [[1.242, 9.533, 6.962], [1.242, 4.029, 6.962], [-3.243, 5.152, 5.887], [2.192, 5.152, 5.887], [0.294, 2.871, 5.948], [0.294, 8.375, 5.948], [3.816, 6.709, 6.636], [-1.618, 6.709, 6.636], [-1.484, 3.98, 5.5], [-1.484, 9.484, 5.5], [-0.201, 5.275, 7.498], [-0.201, 10.779, 7.498], [2.85, 2.97, 7.484], [-2.585, 2.97, 7.484], [1.143, 3.884, 9.1], [1.143, 9.388, 9.1], [-3.81, 6.637, 9.268], [1.625, 6.637, 9.268], [0.058, 0.085, 9.435], [0.058, 5.589, 9.435], [-2.64, 8.314, 9.454], [-2.64, 2.81, 9.454], [-1.131, 7.083, 9.598], [-1.131, 1.579, 9.598], [3.91, 4.309, 9.819], [-1.525, 4.309, 9.819], [-2.691, 5.666, 11.366], [2.743, 5.666, 11.366], [-0.018, 8.448, 11.358], [-0.018, 2.945, 11.358], [0.402, 5.394, 11.372], [-5.033, 5.394, 11.372], [2.32, 2.685, 11.369], [2.32, 8.188, 11.369], [3.858, 4.342, 13.015], [-1.576, 4.342, 13.015], [-1.141, 7.094, 13.015], [-1.141, 1.59, 13.015], [2.717, 2.752, 13.304], [-2.717, 2.752, 13.304], [0.0, 0.0, 13.304], [-0.0, 5.504, 13.304], [-3.875, 6.68, 13.648], [1.572, 6.683, 13.642], [1.149, 3.927, 13.615], [1.155, 9.431, 13.618], [2.686, 5.323, 15.248], [-2.739, 5.323, 15.258], [0.039, 2.594, 15.244], [0.027, 8.13, 15.247], [-0.389, 5.593, 15.266], [5.007, 5.537, 15.28], [-2.328, 8.362, 15.263], [-2.288, 2.88, 15.282], [1.18, 3.964, 16.84], [1.192, 9.448, 16.844], [-3.88, 6.652, 17.023], [1.613, 6.709, 17.056], [-5.398, 5.426, 17.173], [0.088, 5.52, 17.15], [-2.715, 8.159, 17.162], [2.812, 8.214, 17.197], [-1.114, 7.132, 17.377], [-1.095, 1.605, 17.427], [3.839, 4.319, 17.587], [-1.564, 4.431, 17.562], [-4.114, 4.093, 20.715], [1.297, 4.104, 20.67], [1.542, 6.847, 20.185], [0.991, 1.432, 20.197], [0.164, 5.34, 19.154], [0.11, 10.655, 19.167], [2.485, 2.889, 19.147], [-2.844, 3.07, 19.168], [3.234, 5.051, 20.876], [-2.476, 5.636, 20.651], [-0.41, 8.216, 20.662], [-0.696, 3.329, 20.925], [4.063, 3.939, 19.675], [-1.493, 4.435, 19.677], [-0.548, 15.111, 22.748], [1.28, 13.364, 22.972], [-2.454, 17.015, 22.623], [-2.436, 13.377, 22.993], [-0.453, 11.552, 23.001], [-4.169, 15.224, 23.166], [1.263, 17.062, 22.964], [3.102, 15.333, 22.745], [-0.441, 18.913, 22.622], [-0.611, 17.048, 24.332], [1.273, 15.217, 24.415], [3.154, 13.382, 24.33], [-2.281, 15.257, 24.449], [-0.549, 13.4, 24.468], [1.342, 11.589, 24.486], [-4.235, 13.341, 24.479], [-2.346, 11.532, 24.465], [-0.616, 9.67, 24.451], [-0.54, 15.216, 26.023], [1.271, 13.382, 26.023], [-2.352, 17.051, 26.023], [-2.352, 13.382, 26.023], [-0.54, 11.547, 26.023], [-4.164, 15.216, 26.023], [1.271, 17.051, 26.023], [3.083, 15.216, 26.023], [-0.54, 18.886, 26.023], [-0.54, 17.051, 27.756], [1.271, 15.217, 27.756], [3.083, 13.382, 27.756], [-2.352, 15.217, 27.756], [-0.54, 13.382, 27.756], [1.271, 11.547, 27.756], [-4.164, 13.382, 27.756], [-2.352, 11.547, 27.756], [-0.54, 9.713, 27.756]]}, "structure_relaxed_by_DFT": {"cell_angstrom": [[5.435, 5.504, 0.0], [-5.435, 5.504, 0.0], [0.0, 0.0, 33.257]], "elements": ["Ta", "Ta", "O", "O", "O", "O", "Na", "Na", "Na", "Na", "O", "O", "O", "O", "O", "O", "O", "O", "Ta", "Ta", "Ta", "Ta", "O", "O", "O", "O", "Na", "Na", "Na", "Na", "O", "O", "O", "O", "O", "O", "O", "O", "Ta", "Ta", "Ta", "Ta", "O", "O", "O", "O", "Na", "Na", "Na", "Na", "O", "O", "O", "O", "O", "O", "O", "O", "Ta", "Ta", "Ta", "Ta", "O", "O", "O", "O", "Na", "Na", "Na", "Na", "O", "O", "O", "O", "O", "O", "O", "O", "Ta", "Ta", "Ni", "Ni", "Ni", "Ni", "Ni", "Ni", "Ni", "Ni", "Ni", "Ni", "Ni", "Ni", "Ni", "Ni", "Ni", "Ni", "Ni", "Ni", "Ni", "Ni", "Ni", "Ni", "Ni", "Ni", "Ni", "Ni", "Ni", "Ni", "Ni", "Ni", "Ni", "Ni", "Ni", "Ni", "Ni", "Ni"], "positions_angstrom": [[1.242, 9.533, 6.962], [1.242, 4.029, 6.962], [-3.243, 5.152, 5.887], [2.192, 5.152, 5.887], [0.294, 2.871, 5.948], [0.294, 8.375, 5.948], [3.816, 6.709, 6.636], [-1.618, 6.709, 6.636], [-1.484, 3.98, 5.5], [-1.484, 9.484, 5.5], [-0.201, 5.275, 7.498], [-0.201, 10.779, 7.498], [2.85, 2.97, 7.484], [-2.585, 2.97, 7.484], [1.143, 3.884, 9.1], [1.143, 9.388, 9.1], [-3.81, 6.637, 9.268], [1.625, 6.637, 9.268], [0.058, 0.085, 9.435], [0.058, 5.589, 9.435], [-2.64, 8.314, 9.454], [-2.64, 2.81, 9.454], [-1.131, 7.083, 9.598], [-1.131, 1.579, 9.598], [3.91, 4.309, 9.819], [-1.525, 4.309, 9.819], [-2.691, 5.666, 11.366], [2.743, 5.666, 11.366], [-0.018, 8.448, 11.358], [-0.018, 2.945, 11.358], [0.402, 5.394, 11.372], [-5.033, 5.394, 11.372], [2.32, 2.685, 11.369], [2.32, 8.188, 11.369], [3.858, 4.342, 13.015], [-1.576, 4.342, 13.015], [-1.141, 7.094, 13.015], [-1.141, 1.59, 13.015], [2.717, 2.752, 13.304], [-2.717, 2.752, 13.304], [0.0, 0.0, 13.304], [0.0, 5.504, 13.304], [-3.87, 6.672, 13.638], [1.576, 6.675, 13.631], [1.143, 3.919, 13.592], [1.148, 9.423, 13.594], [2.685, 5.305, 15.225], [-2.739, 5.305, 15.236], [0.032, 2.583, 15.222], [0.018, 8.123, 15.223], [-0.396, 5.589, 15.242], [5.0, 5.53, 15.25], [-2.32, 8.368, 15.237], [-2.284, 2.884, 15.252], [1.184, 3.957, 16.794], [1.197, 9.442, 16.798], [-3.878, 6.643, 16.962], [1.619, 6.699, 17.007], [-5.398, 5.423, 17.153], [0.094, 5.514, 17.132], [-2.726, 8.15, 17.14], [2.801, 8.21, 17.175], [-1.113, 7.128, 17.339], [-1.092, 1.6, 17.387], [3.847, 4.309, 17.539], [-1.553, 4.418, 17.515], [-4.118, 4.095, 20.707], [1.294, 4.109, 20.642], [1.548, 6.851, 20.208], [0.979, 1.433, 20.212], [0.172, 5.346, 19.117], [0.127, 10.661, 19.123], [2.474, 2.886, 19.103], [-2.859, 3.062, 19.12], [3.251, 5.027, 20.831], [-2.489, 5.627, 20.585], [-0.408, 8.225, 20.595], [-0.714, 3.348, 20.876], [4.067, 3.938, 19.621], [-1.501, 4.437, 19.628], [-0.499, 15.156, 22.76], [1.297, 13.374, 22.978], [-2.459, 17.018, 22.614], [-2.44, 13.389, 22.96], [-0.442, 11.546, 22.972], [-4.161, 15.222, 23.158], [1.257, 17.054, 22.973], [3.057, 15.287, 22.762], [-0.432, 18.91, 22.615], [-0.603, 17.057, 24.356], [1.28, 15.218, 24.442], [3.158, 13.379, 24.352], [-2.271, 15.261, 24.452], [-0.551, 13.398, 24.464], [1.338, 11.592, 24.488], [-4.215, 13.341, 24.482], [-2.331, 11.542, 24.459], [-0.61, 9.672, 24.447], [-0.535, 15.22, 26.095], [1.276, 13.385, 26.095], [-2.347, 17.054, 26.095], [-2.347, 13.385, 26.095], [-0.535, 11.55, 26.095], [-4.158, 15.22, 26.095], [1.276, 17.054, 26.095], [3.088, 15.22, 26.095], [-0.535, 18.889, 26.095], [-0.535, 17.054, 27.828], [1.276, 15.22, 27.828], [3.088, 13.385, 27.828], [-2.347, 15.22, 27.828], [-0.535, 13.385, 27.828], [1.276, 11.55, 27.828], [-4.158, 13.385, 27.828], [-2.347, 11.55, 27.828], [-0.535, 9.716, 27.828]]}, "notes_on_the_results": {"warnings": ["The film wasn't laid on the reconstruction whose surface energy is given, but on a costlier one. On the lower one its height, its structure and any barrier could differ a good deal.", "To fit the cell, the film's area is enlarged by over 5%. The metal's surface energy is that strained film's. The comparison with measurements used unstrained ones, so it doesn't test this one."], "why_null": "Values of work_of_adhesion_J_per_m2, work_to_part_J_per_m2, work_to_part_before_sides_relax_J_per_m2, work_to_part_by_PET_MAD_J_per_m2, given_back_as_sides_relax_J_per_m2, contact_angle_degrees, electron_barrier_with_HSE06_edges_eV and barrier_range_over_the_middle_atoms_eV that aren't known to be sound are left out."}, "run_times": ["search of a film's placings with PET-MAD (116 atoms): 76 s on 16 vCPUs (Intel Xeon).", "r²SCAN+rVV10 relaxation of a slab (116 atoms): 804 s on 60 vCPUs (AMD EPYC).", "r²SCAN+rVV10 relaxation of a slab, 4 runs (36 to 80 atoms): 79 to 1,410 s each on 16 vCPUs (AMD EPYC, Intel Xeon).", "r²SCAN+rVV10 levels of a slab (116 atoms): 333 s on 60 vCPUs (AMD EPYC).", "r²SCAN+rVV10 relaxation of a metal's crystal and slab, 2 runs (8 atoms): 32 to 33 s each on 16 vCPUs (AMD EPYC)."]}